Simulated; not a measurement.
{"formula": "Sc2NbRu3", "space_group": "Cmmm", "property": "Mössbauer parameters", "of": {"nucleus": "99Ru"}, "method": {"name": "r²SCAN", "program": "dft", "known_error": "In our tests its isomer shifts missed 11 measured ones by 0.06 mm/s on average, of a range of 1.9."}, "notes": ["The parameters are for atoms at rest. Velocities are for the γ ray of 89.4 keV. The coupling is eQVzz, for the excited level's tabulated quadrupole moment Q of +231 mb (Stone, IAEA, INDC(NDS)-0833, 2021). A site's number counts its element's sites in the structure's order.", "The isomer shift is against Ru metal, from the density at the nucleus by a straight line that is fitted to the measured shifts of 11 sites. Four of those are complex ions, which we calculated in salts of our own choice. We haven't compared this nucleus's calculated couplings with measured ones."], "caution": "Some of these results are doubtful; see the notes after them.", "structure": {"cell": {"a": 4.496, "b": 13.469, "c": 6.386}, "sites": [["Sc", "2a", 0, 0, 0], ["Sc", "2d", 0, 0, 0.5], ["Sc", "4i", 0, 0.3338, 0], ["Nb", "4j", 0, 0.335, 0.5], ["Ru", "4l", 0, 0.5, 0.258], ["Ru", "8n", 0, 0.17, 0.2616]], "relaxed_in": "r²SCAN", "starting_structure": "a guess, made by putting other elements into another crystal's structure, and relaxing or resizing it with learned potentials"}, "values": {"sites": {"Ru1": {"isomer_shift_mm_per_s": -0.06, "quadrupole_coupling_mm_per_s": -0.11, "Vzz_1e21_V_per_m2": -1.38, "asymmetry": 0.64, "Vzz_axis": "along c"}, "Ru2": {"isomer_shift_mm_per_s": -0.05, "quadrupole_coupling_mm_per_s": 0.03}}, "mean_isomer_shift_mm_per_s": -0.05}, "ground_state": {"method": "r²SCAN", "program": "dft", "energy_above_hull_meV_per_atom": 0, "magnetic_order": "none"}, "notes_on_the_results": {"notes": ["At Ru2, a coarser mesh of k-points changes the quadrupole coupling by 0.01 mm/s.", "So its gradient, in 10²¹ V/m², isn't given as a value: Vzz = +0.34 at 36° to its shortest bond (to Nb) and η = 0.14.", "By Löwdin's projections, Ru1's d orbitals hold 7.50 electrons, and dxy + dx²−y² − (dxz + dyz)/2 − dz² is −0.01, with z along the axis of Vzz; Ru2's d orbitals hold 7.46 electrons, and dxy + dx²−y² − (dxz + dyz)/2 − dz² is +0.02, with z along the axis of Vzz. These counts move charge from anions to cations, so they compare only between sites with like neighbours, and to about 0.03 electron. A positive imbalance makes Vzz more positive, but uneven p orbitals, which aren't counted, often outweigh it.", "The remaining notes are on the crystal's structure and ground state.", "Learned potentials relaxed some other structures of this formula and put them higher, and DFT didn't calculate them, so one may still be lower."]}, "run_times": {"this_property": ["r²SCAN single point with electric field gradients, 2 runs (12 atoms): 8 s (480 k-points) and 13 s (960 k-points) on 16 vCPUs (AMD EPYC).", "r²SCAN single point (12 atoms, 480 k-points): 17 s on 16 vCPUs (Intel Xeon).", "Together these used 10 vCPU-minutes."]}}